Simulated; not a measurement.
{"formula": "Ge2OF4", "space_group": "Cc", "property": "Raman spectrum", "method": {"name": "harmonic modes at Γ, from force constants by displacements in r²SCAN+rVV10, and Born charges and Raman tensors by perturbation theory in r²SCAN, with Placzek's formula for a powder's areas at 532 nm and 300 K, off resonance", "program": "The DFT code, with our own scripts for the modes, their symmetries and their areas", "known_error": "In our tests on 40 insulators, half of 110 measured Raman lines were met within 1.4%, and nine in ten within 7%; the line of largest area was the one that is measured strongest in 8 of 10 crystals (whose spectra we took from memory), and no efficiency was set against a measured one."}, "notes": ["Strongest means of largest area. Widths aren't calculated, and a narrow line may stand taller.", "Only a few kinds of bond are examined in naming a mode's motion, so it may also stretch others.", "Stability away from Γ wasn't calculated.", "The remaining notes are on the crystal's structure and ground state.", "The gap of a halide in r²SCAN+rVV10 is typically 25 to 35% too narrow, by our tests."], "caution": "Some of these results are doubtful; see the notes after them.", "values": {"lines_allowed_by_symmetry": 39, "strongest_line_cm-1": 60, "strongest_line_percent_of_area": 13, "strongest_line_efficiency_1e-9_per_cm_per_sr": 46, "total_efficiency_1e-9_per_cm_per_sr": 340, "lines": [{"frequency_cm-1": 28, "symmetry": "A″", "area_percent_of_strongest": null, "kinetic_energy_and_motion": "Ge 49%, F 35%, O 17%"}, {"frequency_cm-1": 35, "symmetry": "A′", "area_percent_of_strongest": null, "kinetic_energy_and_motion": "F 63%, Ge 32%"}, {"frequency_cm-1": 43, "symmetry": "A′", "area_percent_of_strongest": null, "kinetic_energy_and_motion": "F 84%"}, {"frequency_cm-1": 44, "symmetry": "A″", "area_percent_of_strongest": null, "kinetic_energy_and_motion": "F 65%, Ge 34%"}, {"frequency_cm-1": 60, "symmetry": "A′", "area_percent_of_strongest": 100, "kinetic_energy_and_motion": "Ge 52%, F 45%"}, {"frequency_cm-1": 84, "symmetry": "A′", "area_percent_of_strongest": 38, "kinetic_energy_and_motion": "F 53%, Ge 46%"}, {"frequency_cm-1": 87, "symmetry": "A″", "area_percent_of_strongest": "<1", "kinetic_energy_and_motion": "F 61%, Ge 25%"}, {"frequency_cm-1": 95, "symmetry": "A″", "area_percent_of_strongest": 73, "kinetic_energy_and_motion": "Ge 67%, F 32%"}, {"frequency_cm-1": 100, "symmetry": "A′", "area_percent_of_strongest": 23, "kinetic_energy_and_motion": "F 68%, O 20%"}, {"frequency_cm-1": 114, "symmetry": "A″", "area_percent_of_strongest": 14, "kinetic_energy_and_motion": "F 51%, Ge 45%"}, {"frequency_cm-1": 129, "symmetry": "A′", "area_percent_of_strongest": 41, "kinetic_energy_and_motion": "F 57%, Ge 31%"}, {"frequency_cm-1": 134, "symmetry": "A″", "area_percent_of_strongest": 3, "kinetic_energy_and_motion": "F 72%, Ge 15%"}, {"frequency_cm-1": 150, "symmetry": "A′", "area_percent_of_strongest": 28, "kinetic_energy_and_motion": "F 66%, Ge 31%"}, {"frequency_cm-1": 158, "symmetry": "A″", "area_percent_of_strongest": 15, "kinetic_energy_and_motion": "F 66%, Ge 31%"}, {"frequency_cm-1": 191, "symmetry": "A′", "area_percent_of_strongest": 9, "kinetic_energy_and_motion": "F 65%, Ge 29%"}, {"frequency_cm-1": 195, "symmetry": "A″", "area_percent_of_strongest": 7, "kinetic_energy_and_motion": "F 54%, Ge 43%"}, {"frequency_cm-1": 216, "symmetry": "A″", "area_percent_of_strongest": 5, "kinetic_energy_and_motion": "F 76%, Ge 18%"}, {"frequency_cm-1": 219, "symmetry": "A′", "area_percent_of_strongest": 6, "kinetic_energy_and_motion": "F 65%, Ge 23%"}, {"frequency_cm-1": 231, "symmetry": "A″", "area_percent_of_strongest": 8, "kinetic_energy_and_motion": "O 40%, F 38%, Ge 22%"}, {"frequency_cm-1": 239, "symmetry": "A′", "area_percent_of_strongest": 5, "kinetic_energy_and_motion": "F 41%, O 36%, Ge 23%"}, {"frequency_cm-1": 243, "symmetry": "A′", "area_percent_of_strongest": 12, "kinetic_energy_and_motion": "F 87%"}, {"frequency_cm-1": 247, "symmetry": "A″", "area_percent_of_strongest": 8, "kinetic_energy_and_motion": "F 84%"}, {"frequency_cm-1": 268, "symmetry": "A′", "area_percent_of_strongest": 8, "kinetic_energy_and_motion": "F 69%, O 19%"}, {"frequency_cm-1": 268, "symmetry": "A″", "area_percent_of_strongest": 3, "kinetic_energy_and_motion": "F 44%, O 37%, Ge 20%"}, {"frequency_cm-1": 298, "symmetry": "A′", "area_percent_of_strongest": 7, "kinetic_energy_and_motion": "F 61%, Ge 28%"}, {"frequency_cm-1": 310, "symmetry": "A″", "area_percent_of_strongest": 3, "kinetic_energy_and_motion": "F 92%"}, {"frequency_cm-1": 344, "symmetry": "A″", "area_percent_of_strongest": 10, "kinetic_energy_and_motion": "F 63%, Ge 35%; stretches Ge–F"}, {"frequency_cm-1": 411, "symmetry": "A″", "area_percent_of_strongest": 8, "kinetic_energy_and_motion": "F 66%, Ge 21%; stretches Ge–F"}, {"frequency_cm-1": 419, "symmetry": "A′", "area_percent_of_strongest": 13, "kinetic_energy_and_motion": "F 65%, Ge 30%; stretches Ge–F"}, {"frequency_cm-1": 451, "symmetry": "A′", "area_percent_of_strongest": 63, "kinetic_energy_and_motion": "O 57%, Ge 34%"}, {"frequency_cm-1": 452, "symmetry": "A″", "area_percent_of_strongest": 13, "kinetic_energy_and_motion": "O 46%, F 30%, Ge 23%"}, {"frequency_cm-1": 660, "symmetry": "A″", "area_percent_of_strongest": 15, "kinetic_energy_and_motion": "F 81%, Ge 19%; stretches Ge–F"}, {"frequency_cm-1": 665, "symmetry": "A′", "area_percent_of_strongest": 45, "kinetic_energy_and_motion": "F 80%, Ge 19%; stretches Ge–F"}, {"frequency_cm-1": 710, "symmetry": "A′", "area_percent_of_strongest": 86, "kinetic_energy_and_motion": "F 80%, Ge 17%; stretches Ge–F"}, {"frequency_cm-1": 717, "symmetry": "A″", "area_percent_of_strongest": 2, "kinetic_energy_and_motion": "F 82%, Ge 17%; stretches Ge–F"}, {"frequency_cm-1": 726, "symmetry": "A′", "area_percent_of_strongest": 10, "kinetic_energy_and_motion": "F 75%, Ge 25%; stretches Ge–F"}, {"frequency_cm-1": 733, "symmetry": "A″", "area_percent_of_strongest": 8, "kinetic_energy_and_motion": "F 77%, Ge 23%; stretches Ge–F"}, {"frequency_cm-1": 906, "symmetry": "A″", "area_percent_of_strongest": 23, "kinetic_energy_and_motion": "O 89%; stretches Ge–O"}, {"frequency_cm-1": 934, "symmetry": "A′", "area_percent_of_strongest": 31, "kinetic_energy_and_motion": "O 87%; stretches Ge–O"}], "optical_modes_by_where_symmetry_allows_them": {"Raman and infrared": "19A′ + 20A″"}, "mean_electronic_permittivity": 2.4}, "structure": {"cell": {"a": 5.458, "b": 18.703, "c": 5.25, "beta": 121.46}, "sites": [["Ge", "4a", 0, 0.0539, 0], ["Ge", "4a", 0.0361, 0.335, 0.6985], ["O", "4a", 0.249, 0.1264, 0.1844], ["F", "4a", 0.0463, 0.3283, 0.3803], ["F", "4a", 0.1176, 0.253, 0.8659], ["F", "4a", 0.2304, 0.0105, 0.8584], ["F", "4a", 0.3431, 0.3844, 0.9287]], "relaxed_in": "r²SCAN+rVV10", "starting_structure": "a calculated one from the Alexandria database"}, "ground_state": {"method": "r²SCAN+rVV10", "program": "dft", "energy_above_hull_meV_per_atom": 121, "magnetic_order": "none"}, "notes_on_the_results": {"notes": ["Its lines under 50 cm⁻¹ aren't counted among the strongest, in the shares or in the efficiencies. They lie close to the laser's own line, and their areas go nearly as the inverse square of an unsure frequency. As calculated, and in percent of the strongest line above 50 cm⁻¹, those areas are 56 at 28, 53 at 35, 21 at 43 and 22 at 44 cm⁻¹.", "The line at 710 cm⁻¹ is 86% as strong as the strongest, so a small error could make them change places.", "In the vibration at 60 cm⁻¹, with the largest move of an atom taken as 0.1 Å, the first-order changes of length include −0.01 to +0.02 Å for Ge–F (1.71 to 2.03 Å long, and changing most at 2.03).", "For the three strongest lines above 50 cm⁻¹, the sites with at least 15% of the kinetic energy are: Ge1 (36%), F3 (24%) and Ge2 (17%) in the A′ line at 60 cm⁻¹; F2 (43%), F1 (37%) and Ge2 (17%) in the A′ line at 710 cm⁻¹; Ge1 (61%) and F3 (26%) in the A″ line at 95 cm⁻¹. An element's sites are numbered in the structure's order.", "Polar modes are given at their transverse frequencies, with only the Raman area that is scattered within about 15 cm⁻¹ of those. Their longitudinal and oblique waves scatter at other frequencies, up to 969 cm⁻¹, and are left out of the lines, the total and the shares.", "The remaining notes are on the crystal's structure and ground state.", "The crystal's relaxation moved far from the starting structure."]}, "run_times": {"this_property": ["r²SCAN+rVV10 finite-difference Γ-point phonons with their ground state (14 atoms, 48 k-points): 3.2 min on 16 vCPUs (Intel Xeon).", "r²SCAN DFPT permittivity and Born charges with their ground state (14 atoms, 48 k-points, further k-points of its own for the field's response): 11 s on 16 vCPUs (AMD EPYC).", "r²SCAN DFPT Raman tensors and χ⁽²⁾ with their ground state (14 atoms, 3×3×3 k-mesh, 4×4×4 k-mesh for the density and further k-points of its own for the field's response): 51 s on 16 vCPUs (Intel Xeon).", "Together these used 69 vCPU-minutes."]}}